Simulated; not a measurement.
{"formula": "TaSbO5", "space_group": "C2/c", "property": "electronic permittivity and Born charges", "method": {"name": "HSE06 perturbation theory, with the ions held, on the structure from r²SCAN", "program": "dft", "known_error": "In our tests of HSE06 on 19 crystals without moments, the electronic permittivity was typically 2% from the measured one, and at worst 35% too low."}, "notes": ["Those differ slightly, which adds to the error of any difference between the runs, and can by itself fail a check.", "The indices and the reflectance, at normal incidence, hold well below the gap and above the vibrations, and the polarisability is by Clausius and Mossotti's relation. A single permittivity is a mean over directions, and the single index and the reflectance follow from the mean electronic permittivity. The principal indices are listed lowest first, and the birefringence is their spread.", "Tensors have x along a and y in the plane of a and b, and a Born tensor is that of the atom at its site's listed position, with a row for each direction of the field. An element's sites are numbered in the structure's order.", "The structure's stability wasn't tested in HSE06.", "The values leave out spin–orbit coupling.", "The remaining notes are on the crystal's structure and ground state.", "In a wide-gap oxide of Ti, V, Nb, Ta, Mo or W, the gap in r²SCAN is typically 0 to 15% below the measured edge of absorption, by our tests."], "caution": "Some of these results are doubtful; see the notes after them.", "values": {"electronic_permittivity": 4.25, "refractive_index": 2.06, "principal_refractive_indices": [1.987, 2.036, 2.156], "birefringence": 0.169, "reflectance_below_the_gap": 0.12, "electronic_polarisability_Å3_per_formula_unit": 10.6, "electronic_permittivity_tensor": [[4.52, 0, 0.27], [0, 4.14, 0], [0.27, 0, 4.08]], "born_charges_e": [{"site": "Ta", "mean": 6.54, "tensor": [[7.33, 0, 0.39], [0, 5.77, 0], [0.55, 0, 6.53]]}, {"site": "Sb", "mean": 5.87, "tensor": [[6.33, -0.39, 0.79], [-0.09, 6.05, 0.51], [0.66, 0.03, 5.24]]}, {"site": "O1", "mean": -2.38, "tensor": [[-1.72, 0, 0.4], [0, -2.96, 0], [0.44, 0, -2.47]]}, {"site": "O2", "mean": -2.45, "tensor": [[-1.56, -0.44, 0.64], [-0.23, -3.11, 0.64], [0.63, 0.87, -2.7]]}, {"site": "O3", "mean": -2.56, "tensor": [[-4.41, -0.15, -1.44], [0.09, -1.32, 0.05], [-1.46, -0.11, -1.96]]}]}, "structure": {"cell": {"a": 8.423, "b": 6.19, "c": 7.207, "beta": 115}, "sites": [["Ta", "4e", 0, 0.4673, 0.25], ["Sb", "4a", 0, 0, 0], ["O", "4e", 0, 0.1252, 0.25], ["O", "8f", 0.0129, 0.313, 0.9568], ["O", "8f", 0.2483, 0.4683, 0.3666]], "relaxed_in": "r²SCAN", "starting_structure": "a calculated one from the Alexandria database"}, "ground_state": {"method": "r²SCAN", "program": "dft", "energy_above_hull_meV_per_atom": 13, "magnetic_order": "none"}, "notes_on_the_results": {"notes": ["The field's k-mesh was a little too coarse. So HSE06's response is corrected by two thirds of the change that r²SCAN shows from that mesh to a converged one, since HSE06's electronic permittivity changed by about that share in our tests. Uncorrected, the mean electronic permittivity is 4.19.", "The remaining notes are on the crystal's structure and ground state.", "The crystal lies 13 meV per atom above another structure of this formula, one from our own calculations in space group Cc."]}, "run_times": {"this_property": ["HSE06 single point (14 atoms, 16 k-points): 6 s on 16 vCPUs (AMD EPYC).", "HSE06 DFPT permittivity and Born charges with their ground state (14 atoms, 16 k-points): 5.1 min on 16 vCPUs (AMD EPYC).", "r²SCAN DFPT permittivity and Born charges with their ground state (14 atoms, 16 k-points): 56 s on 4 vCPUs (AMD EPYC).", "r²SCAN DFPT permittivity and Born charges with their ground state (14 atoms, 60 k-points, further k-points of its own for the field's response): 13 s on 16 vCPUs (AMD EPYC).", "Together these used 90 vCPU-minutes."]}}